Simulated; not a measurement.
{"formula": "Sc2SnO2", "space_group": "I4/mmm", "property": "vacancy", "of": {"defect": "O vacancy", "charge": 0}, "method": {"name": "r²SCAN supercell, relaxed in a fixed cell", "program": "dft", "known_error": "In 25 pure metals the vacancy's energy was 0.3 eV from the measured one on average and up to 1.1 eV off, and O's in twelve oxides 0.8 eV and up to 1.9; no alloy or metallic compound was checked, and of magnetic compounds only two oxides, whose O vacancies were 0.3 and 0.9 eV too high."}, "notes": ["It is in a supercell of 60 atoms that repeats every 10.1 Å.", "In the compound the chemical potential of O is at most its element's, and wherever it is lower, the vacancy costs less by as much.", "The values leave out spin–orbit coupling."], "caution": "Some of these results are doubtful; see the notes after them.", "structure": {"cell": {"a": 3.577, "c": 13.345}, "sites": [["Sc", "4e", 0, 0, 0.3259], ["Sn", "2a", 0, 0, 0], ["O", "4d", 0, 0.5, 0.25]], "relaxed_in": "r²SCAN", "starting_structure": "a calculated one from the Alexandria database"}, "values": {"formation_energy_with_its_atom_put_in_its_element_eV": 5.32, "the_same_with_no_atom_moved_eV": 6.23, "element_as": "O₂ molecules", "change_of_net_moment_muB": 0.0}, "ground_state": {"method": "r²SCAN", "program": "dft", "energy_above_hull_meV_per_atom": 82, "magnetic_order": "none"}, "notes_on_the_results": {"notes": ["The energy with no atom moved is rough, since it adds the gain by relaxing as found on the relaxation's coarser k-points.", "Relaxing moves the nearest atoms: 4 Sc by 0.26 Å outwards.", "The final run's finer k-points raised the vacancy's energy by 0.11 eV, which is included. The vacancy is set against the supercell relaxed without it, which lies 0.09 eV under the undistorted crystal. A learned potential (PET-OMat) gave DFT its first guess, and found no other low minimum by pushing the atoms around this vacancy."]}, "run_times": {"this_property": ["The learned potential PET-OMat, relaxations of a supercell with a vacancy (59 atoms, 1 defect position): 52 s on 16 vCPUs (AMD EPYC).", "r²SCAN relaxation in a fixed cell, 2 runs (3×3×3 k-mesh): 36 s (59 atoms, 4 steps) and 43 s (60 atoms, 5 steps) on 16 vCPUs (AMD EPYC).", "r²SCAN single point, 5 runs: from 27 s (59 atoms, 3×3×3 k-mesh) to 90 s (59 atoms, 144 k-points) on 16 vCPUs (AMD EPYC), summing to 5.8 min.", "r²SCAN single point, 2 runs (5 atoms): 10 s (1,728 k-points) and 11 s (324 k-points) on 4 vCPUs (Intel Xeon).", "Together these used 2.1 vCPU-hours.", "Its runs, timed or not, include those on the perfect crystal, but not any shared ones behind its element's energy."]}}